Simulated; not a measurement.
{"formula": "W4B3", "space_group": "C2/m", "property": "plasma frequency and Fermi velocity", "method": {"name": "r²SCAN", "program": "The DFT code and BoltzTraP2 26.3.1", "known_error": "In our tests on 28 metals, its plasma frequencies missed the measured ones by 13% in the median and were mostly too high, most of all in the magnets Fe and FeSn, at 1.7 and 2.6 times the measured."}, "notes": ["BoltzTraP2 interpolated the bands from 2008 irreducible k-points. The sums over the Fermi surface are at 300 K, without spin–orbit coupling. The plasma frequency is Drude's, unscreened. All electrons are taken to have one mean free path λ, which isn't calculated. Correlations that make electrons heavier are left out."], "values": {"plasma_frequency_eV": 6.54, "rms_fermi_velocity_1e5_m_per_s": 6.5, "resistivity_times_mean_free_path_1e-16_ohm_m2": 8.05, "lowest_plasma_frequency_eV": 6.17, "highest_plasma_frequency_eV": 6.95, "resistivity_times_mean_free_path_along_best_axis_1e-16_ohm_m2": 7.43, "resistivity_times_mean_free_path_along_worst_axis_1e-16_ohm_m2": 8.83}, "structure": {"cell": {"a": 11.34, "b": 3.089, "c": 4.681, "beta": 100.93}, "sites": [["W", "4i", 0.1625, 0, 0.8296], ["W", "4i", 0.4243, 0, 0.7003], ["B", "2a", 0, 0, 0], ["B", "4i", 0.2346, 0, 0.3937]], "relaxed_in": "r²SCAN", "starting_structure": "a calculated one from the Alexandria database"}, "ground_state": {"method": "r²SCAN", "program": "dft", "energy_above_hull_meV_per_atom": 106, "magnetic_order": "none"}, "notes_on_the_results": {"notes": ["The plasma frequency is 6.95 eV along c, 6.49 normal to the bc plane and 6.17 along b, with a root mean square of 6.54. On their own k-mesh, these sums have 0.45 states per eV and atom at the Fermi level.", "The resistivity times λ is 7.43 × 10⁻¹⁶ Ω m² at 6° from c, 8.03 at 6° from the normal to the bc plane and 8.83 along b, with a harmonic mean of 8.05."]}, "run_times": {"this_property": ["r²SCAN single point with band energies, 5 runs (7 atoms, 588 k-points): from 7 s (bands at 288 k-points) to 17 s (bands at 2,008 k-points) on 16 vCPUs (AMD EPYC), summing to 53 s.", "BoltzTraP2, band interpolation and Boltzmann transport, 3 runs (7 atoms, 5 bands): from 12 s (288 irreducible k-points) to 23 s (2,008 irreducible k-points) on 4 vCPUs (Intel Xeon), summing to 47 s.", "Together these used 17 vCPU-minutes."]}}